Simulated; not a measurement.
{"material": "amorphous Si₀.₉Mg₀.₁O₁.₉ on 4H-SiC", "family": "amorphous insulators on GaN and silicon carbide", "design": {"channel": "4H-SiC", "host": "Si", "guest": "Mg", "share": 0.1, "nitrogen": 0}, "what": "one periodic stack of amorphous Si₀.₉Mg₀.₁O₁.₉ and 4H-SiC(0001), with two interfaces", "formula": "Mg4C120H24O84Si154", "method": "Quenched from the melt with the learned potential PET-MAD, and partly relaxed in r²SCAN with the channel's inner planes held. The barriers use this stack's line-up, HSE06 edges for the channel, and dielectric-dependent PBE0 edges for the vibrating glass. The channel is two mirrored halves, whose backs are capped with hydrogen and face each other across a gap.", "check_against_measurements": {"summary": "Barriers for holes were compared with 18 photoemission values from three groups, mostly of simple oxides on GaN. A change of insulator within one group's values was 0.63 eV off, against 1.03 eV for predicting no change, but among the metal oxides alone it was hardly better than predicting no change. Barriers for electrons failed the same check (1.6 eV off, no better than no change), and oxynitrides, the interface's own dipole and the other properties are unchecked.", "properties": {"barrier for holes": {"bar": "missed, with an error in a change of 0.63 eV, where 0.5 was allowed and predicting no change gives 1.03", "least_change_taken_as_resolved": "0.65 eV"}}, "failed": {"barrier for electrons": "an error in a change of 1.63 eV, against a bar of 0.50 and 1.60 for predicting no change"}}, "known_limit": "Against 12 measured cases on GaN and SiC, ten of this method's conduction edges were within about 0.8 eV, as often high as low. MgO's was about 3 eV too low, and that of an oxide of Al and Ti 1.5 eV too high. So a change in the barrier for electrons between insulators was no better than predicting none.", "caveats": ["By our own rule, a cell is partly crystallised if its cations' strongest Bragg peak is over half a perfect crystal's. Glassy ones have 0.15 to 0.4 of it, and some lie between.", "The hybrid's gaps of these glasses can miss those of real films by about 2 eV either way. Silica's is 9.9 eV against a measured 8.9 (Afanas'ev and Stesmans, 2000), and MgO's barriers on GaN are 2.3 eV for holes and 0.1 for electrons, against a measured 1.2 and 2.8 (Supardan and colleagues, 2019)."], "against_photoemission": "This very pair wasn't compared. In the check's SiO₂ on 4H-SiC, the insulator's conduction edge over the channel's valence edge is 0.13 eV above one group's measured value, and the barrier for holes is 0.88 eV above one group's measured value. This design may miss by another amount.", "quench_ps": 13.8, "partly_crystallised": false, "strongest_bragg_peak_of_the_cations": 0.232, "barriers_ev": {"electrons": 2.805, "holes": 2.924}, "r2scan_gap_at_one_k_point_ev": 2.079, "largest_force_left_ev_angstrom": 0.051, "structure_from_learned_potential": {"lattice_angstrom": [[9.228, 5.328, 0.0], [-9.228, 5.328, 0.0], [0.0, 0.0, 45.598]], "sites_fractional": [["Si", 0.0027, 0.5026, 0.6008], ["Si", 0.1712, 0.837, 0.5997], ["Si", 0.0021, 0.004, 0.601], ["Si", 0.1696, 0.3357, 0.6005], ["Si", 0.3344, 0.6706, 0.5995], ["Si", 0.3338, 0.1688, 0.6015], ["Si", 0.5068, 0.5093, 0.6024], ["Si", 0.665, 0.8382, 0.6017], ["Si", 0.5003, 0.0007, 0.5996], ["Si", 0.6583, 0.3299, 0.6047], ["Si", 0.8437, 0.6708, 0.6029], ["Si", 0.8387, 0.1702, 0.6021], ["C", 0.1674, 0.6683, 0.586], ["C", 0.3357, 0.0041, 0.5868], ["C", 0.1687, 0.1686, 0.5869], ["C", 0.3368, 0.5031, 0.5881], ["C", 0.501, 0.8353, 0.5855], ["C", 0.5002, 0.3378, 0.5884], ["C", 0.6748, 0.6736, 0.5891], ["C", 0.8336, 0.0021, 0.5877], ["C", 0.6696, 0.1702, 0.5892], ["C", 0.83, 0.4973, 0.5892], ["C", 0.0033, 0.8377, 0.5874], ["C", 0.0024, 0.3364, 0.5872], ["Si", 0.1667, 0.6668, 0.5452], ["Si", 0.3334, 0.0006, 0.5455], ["Si", 0.1671, 0.1668, 0.5457], ["Si", 0.334, 0.5002, 0.546], ["Si", 0.5003, 0.8337, 0.5451], ["Si", 0.5004, 0.3345, 0.5465], ["Si", 0.6687, 0.6681, 0.5466], ["Si", 0.8329, 0.0001, 0.5461], ["Si", 0.6678, 0.168, 0.5466], ["Si", 0.8316, 0.4988, 0.5468], ["Si", 0.0, 0.834, 0.5459], ["Si", 0.0001, 0.3338, 0.5458], ["C", 0.1667, 0.5, 0.5321], ["C", 0.3333, 0.8333, 0.5321], ["C", 0.1667, 1.0, 0.5321], ["C", 0.3333, 0.3333, 0.5321], ["C", 0.5, 0.6667, 0.5321], ["C", 0.5, 0.1667, 0.5321], ["C", 0.6667, 0.5, 0.5321], ["C", 0.8333, 0.8333, 0.5321], ["C", 0.6667, 1.0, 0.5321], ["C", 0.8333, 0.3333, 0.5321], ["C", 0.0, 0.6667, 0.5321], ["C", 0.0, 0.1667, 0.5321], ["Si", 0.1667, 0.5, 0.4906], ["Si", 0.3333, 0.8333, 0.4906], ["Si", 0.1667, 1.0, 0.4906], ["Si", 0.3333, 0.3333, 0.4906], ["Si", 0.5, 0.6667, 0.4906], ["Si", 0.5, 0.1667, 0.4906], ["Si", 0.6667, 0.5, 0.4906], ["Si", 0.8333, 0.8333, 0.4906], ["Si", 0.6667, 1.0, 0.4906], ["Si", 0.8333, 0.3333, 0.4906], ["Si", 0.0, 0.6667, 0.4906], ["Si", 0.0, 0.1667, 0.4906], ["C", 0.1667, 0.6667, 0.4767], ["C", 0.3333, 0.0, 0.4767], ["C", 0.1667, 0.1667, 0.4767], ["C", 0.3333, 0.5, 0.4767], ["C", 0.5, 0.8333, 0.4767], ["C", 0.5, 0.3333, 0.4767], ["C", 0.6667, 0.6667, 0.4767], ["C", 0.8333, 0.0, 0.4767], ["C", 0.6667, 0.1667, 0.4767], ["C", 0.8333, 0.5, 0.4767], ["C", 0.0, 0.8333, 0.4767], ["C", 0.0, 0.3333, 0.4767], ["Si", 0.1667, 0.6667, 0.4353], ["Si", 0.3333, 0.0, 0.4353], ["Si", 0.1667, 0.1667, 0.4353], ["Si", 0.3333, 0.5, 0.4353], ["Si", 0.5, 0.8333, 0.4353], ["Si", 0.5, 0.3333, 0.4353], ["Si", 0.6667, 0.6667, 0.4353], ["Si", 0.8333, 0.0, 0.4353], ["Si", 0.6667, 0.1667, 0.4353], ["Si", 0.8333, 0.5, 0.4353], ["Si", 0.0, 0.8333, 0.4353], ["Si", 0.0, 0.3333, 0.4353], ["C", 1.0, 0.5, 0.4217], ["C", 0.1667, 0.8333, 0.4217], ["C", 0.0, 0.0, 0.4217], ["C", 0.1667, 0.3333, 0.4217], ["C", 0.3333, 0.6667, 0.4217], ["C", 0.3333, 0.1667, 0.4217], ["C", 0.5, 0.5, 0.4217], ["C", 0.6667, 0.8333, 0.4217], ["C", 0.5, 1.0, 0.4217], ["C", 0.6667, 0.3333, 0.4217], ["C", 0.8333, 0.6667, 0.4217], ["C", 0.8333, 0.1667, 0.4217], ["Si", 1.0, 0.5, 0.3801], ["Si", 0.1667, 0.8333, 0.3801], ["Si", 0.0, 0.0, 0.3801], ["Si", 0.1667, 0.3333, 0.3801], ["Si", 0.3333, 0.6667, 0.3801], ["Si", 0.3333, 0.1667, 0.3801], ["Si", 0.5, 0.5, 0.3801], ["Si", 0.6667, 0.8333, 0.3801], ["Si", 0.5, 1.0, 0.3801], ["Si", 0.6667, 0.3333, 0.3801], ["Si", 0.8333, 0.6667, 0.3801], ["Si", 0.8333, 0.1667, 0.3801], ["C", 0.1667, 0.6667, 0.3663], ["C", 0.3333, 0.0, 0.3663], ["C", 0.1667, 0.1667, 0.3663], ["C", 0.3333, 0.5, 0.3663], ["C", 0.5, 0.8333, 0.3663], ["C", 0.5, 0.3333, 0.3663], ["C", 0.6667, 0.6667, 0.3663], ["C", 0.8333, 0.0, 0.3663], ["C", 0.6667, 0.1667, 0.3663], ["C", 0.8333, 0.5, 0.3663], ["C", 0.0, 0.8333, 0.3663], ["C", 0.0, 0.3333, 0.3663], ["H", 0.1667, 0.6667, 0.3428], ["H", 0.3333, 0.0, 0.3428], ["H", 0.1667, 0.1667, 0.3428], ["H", 0.3333, 0.5, 0.3428], ["H", 0.5, 0.8333, 0.3428], ["H", 0.5, 0.3333, 0.3428], ["H", 0.6667, 0.6667, 0.3428], ["H", 0.8333, 0.0, 0.3428], ["H", 0.6667, 0.1667, 0.3428], ["H", 0.8333, 0.5, 0.3428], ["H", 0.0, 0.8333, 0.3428], ["H", 0.0, 0.3333, 0.3428], ["Si", 0.006, 0.499, 0.9977], ["Si", 0.1702, 0.8351, 0.0016], ["Si", 0.9985, 1.0, 0.0013], ["Si", 0.1678, 0.338, 0.9997], ["Si", 0.334, 0.6756, 1.0], ["Si", 0.3331, 0.1692, 0.0013], ["Si", 0.4984, 0.5065, 0.9979], ["Si", 0.6688, 0.8354, 0.0015], ["Si", 0.4993, 0.0027, 0.0016], ["Si", 0.6564, 0.3251, 0.9994], ["Si", 0.8306, 0.6639, 0.998], ["Si", 0.834, 0.1665, 0.0027], ["C", 0.1652, 0.6666, 0.014], ["C", 0.3337, 0.003, 0.0155], ["C", 0.1652, 0.1684, 0.013], ["C", 0.3322, 0.5055, 0.0131], ["C", 0.5021, 0.8366, 0.014], ["C", 0.4978, 0.3379, 0.0137], ["C", 0.6684, 0.6681, 0.0133], ["C", 0.8346, 0.9998, 0.0156], ["C", 0.6668, 0.1664, 0.0146], ["C", 0.8329, 0.4964, 0.0103], ["C", 0.9992, 0.8324, 0.0126], ["C", 0.0009, 0.3347, 0.014], ["Si", 0.1661, 0.6659, 0.0553], ["Si", 0.3336, 0.0007, 0.056], ["Si", 0.1665, 0.1672, 0.0552], ["Si", 0.3332, 0.5011, 0.0548], ["Si", 0.5002, 0.8336, 0.0555], ["Si", 0.4997, 0.3346, 0.055], ["Si", 0.667, 0.6664, 0.0549], ["Si", 0.8336, 0.9996, 0.0563], ["Si", 0.6664, 0.1667, 0.0557], ["Si", 0.8333, 0.4993, 0.054], ["Si", 0.9993, 0.8328, 0.055], ["Si", 0.0006, 0.3344, 0.0553], ["C", 0.1667, 0.5, 0.0689], ["C", 0.3333, 0.8333, 0.0689], ["C", 0.1667, 1.0, 0.0689], ["C", 0.3333, 0.3333, 0.0689], ["C", 0.5, 0.6667, 0.0689], ["C", 0.5, 0.1667, 0.0689], ["C", 0.6667, 0.5, 0.0689], ["C", 0.8333, 0.8333, 0.0689], ["C", 0.6667, 1.0, 0.0689], ["C", 0.8333, 0.3333, 0.0689], ["C", 0.0, 0.6667, 0.0689], ["C", 0.0, 0.1667, 0.0689], ["Si", 0.1667, 0.5, 0.1104], ["Si", 0.3333, 0.8333, 0.1104], ["Si", 0.1667, 1.0, 0.1104], ["Si", 0.3333, 0.3333, 0.1104], ["Si", 0.5, 0.6667, 0.1104], ["Si", 0.5, 0.1667, 0.1104], ["Si", 0.6667, 0.5, 0.1104], ["Si", 0.8333, 0.8333, 0.1104], ["Si", 0.6667, 1.0, 0.1104], ["Si", 0.8333, 0.3333, 0.1104], ["Si", 0.0, 0.6667, 0.1104], ["Si", 0.0, 0.1667, 0.1104], ["C", 0.1667, 0.6667, 0.1243], ["C", 0.3333, 0.0, 0.1243], ["C", 0.1667, 0.1667, 0.1243], ["C", 0.3333, 0.5, 0.1243], ["C", 0.5, 0.8333, 0.1243], ["C", 0.5, 0.3333, 0.1243], ["C", 0.6667, 0.6667, 0.1243], ["C", 0.8333, 0.0, 0.1243], ["C", 0.6667, 0.1667, 0.1243], ["C", 0.8333, 0.5, 0.1243], ["C", 0.0, 0.8333, 0.1243], ["C", 0.0, 0.3333, 0.1243], ["Si", 0.1667, 0.6667, 0.1657], ["Si", 0.3333, 0.0, 0.1657], ["Si", 0.1667, 0.1667, 0.1657], ["Si", 0.3333, 0.5, 0.1657], ["Si", 0.5, 0.8333, 0.1657], ["Si", 0.5, 0.3333, 0.1657], ["Si", 0.6667, 0.6667, 0.1657], ["Si", 0.8333, 0.0, 0.1657], ["Si", 0.6667, 0.1667, 0.1657], ["Si", 0.8333, 0.5, 0.1657], ["Si", 0.0, 0.8333, 0.1657], ["Si", 0.0, 0.3333, 0.1657], ["C", 1.0, 0.5, 0.1793], ["C", 0.1667, 0.8333, 0.1793], ["C", 0.0, 0.0, 0.1793], ["C", 0.1667, 0.3333, 0.1793], ["C", 0.3333, 0.6667, 0.1793], ["C", 0.3333, 0.1667, 0.1793], ["C", 0.5, 0.5, 0.1793], ["C", 0.6667, 0.8333, 0.1793], ["C", 0.5, 1.0, 0.1793], ["C", 0.6667, 0.3333, 0.1793], ["C", 0.8333, 0.6667, 0.1793], ["C", 0.8333, 0.1667, 0.1793], ["Si", 1.0, 0.5, 0.2209], ["Si", 0.1667, 0.8333, 0.2209], ["Si", 0.0, 0.0, 0.2209], ["Si", 0.1667, 0.3333, 0.2209], ["Si", 0.3333, 0.6667, 0.2209], ["Si", 0.3333, 0.1667, 0.2209], ["Si", 0.5, 0.5, 0.2209], ["Si", 0.6667, 0.8333, 0.2209], ["Si", 0.5, 1.0, 0.2209], ["Si", 0.6667, 0.3333, 0.2209], ["Si", 0.8333, 0.6667, 0.2209], ["Si", 0.8333, 0.1667, 0.2209], ["C", 0.1667, 0.6667, 0.2347], ["C", 0.3333, 0.0, 0.2347], ["C", 0.1667, 0.1667, 0.2347], ["C", 0.3333, 0.5, 0.2347], ["C", 0.5, 0.8333, 0.2347], ["C", 0.5, 0.3333, 0.2347], ["C", 0.6667, 0.6667, 0.2347], ["C", 0.8333, 0.0, 0.2347], ["C", 0.6667, 0.1667, 0.2347], ["C", 0.8333, 0.5, 0.2347], ["C", 0.0, 0.8333, 0.2347], ["C", 0.0, 0.3333, 0.2347], ["H", 0.1667, 0.6667, 0.2582], ["H", 0.3333, 0.0, 0.2582], ["H", 0.1667, 0.1667, 0.2582], ["H", 0.3333, 0.5, 0.2582], ["H", 0.5, 0.8333, 0.2582], ["H", 0.5, 0.3333, 0.2582], ["H", 0.6667, 0.6667, 0.2582], ["H", 0.8333, 0.0, 0.2582], ["H", 0.6667, 0.1667, 0.2582], ["H", 0.8333, 0.5, 0.2582], ["H", 0.0, 0.8333, 0.2582], ["H", 0.0, 0.3333, 0.2582], ["O", 0.8377, 0.034, 0.9179], ["O", 0.0755, 0.6805, 0.684], ["O", 0.8889, 0.1077, 0.7896], ["Si", 0.726, 0.028, 0.8037], ["Mg", 0.3461, 0.2764, 0.7746], ["Si", 0.4676, 0.8547, 0.8844], ["O", 0.3745, 0.1859, 0.742], ["O", 0.7113, 0.1798, 0.7435], ["Si", 0.2829, 0.5194, 0.7477], ["O", 0.0165, 0.526, 0.6365], ["O", 0.4768, 0.592, 0.8924], ["O", 0.7177, 0.6981, 0.8573], ["Si", 0.9724, 0.046, 0.7692], ["Si", 0.7814, 0.2579, 0.8485], ["O", 0.1178, 0.1202, 0.8455], ["O", 0.3406, 0.7097, 0.9643], ["O", 0.4537, 0.3602, 0.6792], ["Si", 0.2981, 0.5289, 0.8802], ["O", 0.909, 0.4033, 0.8347], ["O", 0.3281, 0.1571, 0.965], ["O", 0.7673, 0.4935, 0.913], ["O", 0.1796, 0.9145, 0.88], ["O", 0.5255, 0.5375, 0.6376], ["O", 0.6898, 0.8598, 0.9651], ["Si", 0.5475, 0.5313, 0.6727], ["O", 0.2147, 0.4037, 0.7208], ["O", 0.7276, 0.2178, 0.9171], ["Mg", 0.1426, 0.9675, 0.9399], ["Si", 0.3184, 0.0149, 0.859], ["Si", 0.8357, 0.3438, 0.7367], ["O", 0.619, 0.3052, 0.6407], ["O", 0.0054, 0.0273, 0.6368], ["O", 0.9064, 0.4284, 0.7669], ["Si", 0.1006, 0.7528, 0.8936], ["O", 0.167, 0.3456, 0.9636], ["O", 0.8396, 0.1469, 0.9672], ["Si", 0.6709, 0.3229, 0.9031], ["Si", 0.4682, 0.2346, 0.6617], ["Si", 0.4986, 0.7619, 0.7089], ["O", 0.7162, 0.8977, 0.8237], ["O", 0.6114, 0.2788, 0.9656], ["O", 0.98, 0.9956, 0.9634], ["Si", 0.2806, 0.2605, 0.8507], ["O", 0.6343, 0.9006, 0.7252], ["Mg", 0.4554, 0.643, 0.9367], ["O", 0.0014, 0.3132, 0.917], ["O", 0.6963, 0.6002, 0.7451], ["O", 0.6989, 0.1398, 0.8232], ["O", 0.8295, 0.6629, 0.9619], ["O", 0.718, 0.7211, 0.9154], ["O", 0.7111, 0.6674, 0.8], ["O", 0.0365, 0.1814, 0.6847], ["O", 0.3493, 0.6904, 0.6352], ["Si", 0.3689, 0.067, 0.7204], ["O", 0.9475, 0.3244, 0.7162], ["O", 0.1717, 0.5239, 0.7724], ["O", 0.6017, 0.9624, 0.7792], ["Si", 0.0577, 0.2638, 0.7154], ["O", 0.2427, 0.976, 0.8262], ["O", 0.5093, 0.6357, 0.6914], ["O", 0.6243, 0.8654, 0.8793], ["O", 0.6356, 0.8436, 0.6375], ["Si", 0.1044, 0.002, 0.8212], ["Si", 0.1135, 0.4253, 0.94], ["O", 0.7093, 0.5834, 0.6842], ["Si", 0.8511, 0.1848, 0.9052], ["Si", 0.6384, 0.7219, 0.8846], ["Si", 0.0918, 0.764, 0.7152], ["Si", 0.5991, 0.0083, 0.7451], ["O", 0.8688, 0.1746, 0.6379], ["O", 0.3401, 0.0021, 0.9273], ["O", 0.7804, 0.4356, 0.718], ["O", 0.1175, 0.0716, 0.7881], ["O", 0.4563, 0.8389, 0.6831], ["O", 0.4632, 0.8491, 0.9205], ["Si", 0.3272, 0.8454, 0.9418], ["Si", 0.0448, 0.5944, 0.7733], ["O", 0.0307, 0.1453, 0.7407], ["O", 0.3377, 0.1637, 0.6373], ["O", 0.9484, 0.8619, 0.8265], ["O", 0.1552, 0.3183, 0.6362], ["O", 0.3337, 0.3381, 0.8193], ["O", 0.9783, 0.7675, 0.914], ["Si", 0.8107, 0.7028, 0.7702], ["O", 0.6835, 0.3062, 0.868], ["O", 0.1806, 0.4926, 0.8472], ["O", 0.4798, 0.0044, 0.9655], ["O", 0.1942, 0.7329, 0.9186], ["O", 0.8688, 0.8759, 0.7643], ["O", 0.5117, 0.2569, 0.9167], ["O", 0.3642, 0.4645, 0.7695], ["O", 0.4977, 0.5293, 0.9635], ["Si", 0.773, 0.7832, 0.8261], ["O", 0.8853, 0.6765, 0.6382], ["O", 0.1653, 0.8217, 0.6354], ["O", 0.9417, 0.6761, 0.7774], ["O", 0.2037, 0.9346, 0.7136], ["O", 0.0357, 0.4929, 0.9617], ["Si", 0.0327, 0.6759, 0.6503], ["O", 0.1007, 0.6348, 0.8094], ["Si", 0.8153, 0.6508, 0.9264], ["Si", 0.8321, 0.0044, 0.9523], ["Si", 0.4845, 0.8385, 0.6488], ["O", 0.2473, 0.5202, 0.917], ["O", 0.4459, 0.9779, 0.8676], ["Si", 0.7759, 0.5846, 0.7157], ["O", 0.1856, 0.8413, 0.966], ["O", 0.492, 0.9836, 0.6353], ["O", 0.0432, 0.6303, 0.8686], ["O", 0.3419, 0.7012, 0.8721], ["O", 0.4433, 0.9817, 0.736], ["O", 0.9283, 0.7362, 0.7183], ["O", 0.4488, 0.1249, 0.688], ["Mg", 0.2646, 0.4716, 0.806], ["Si", 0.0149, 0.175, 0.6502], ["O", 0.8485, 0.184, 0.8702], ["Si", 0.0627, 0.5483, 0.8397], ["Si", 0.4644, 0.1523, 0.9461], ["O", 0.2748, 0.3642, 0.8757], ["O", 0.3734, 0.1856, 0.8631], ["O", 0.1224, 0.6843, 0.7422], ["O", 0.3813, 0.6793, 0.7342]]}, "structure_after_r2scan": {"lattice_angstrom": [[9.228, 5.328, 0.0], [-9.228, 5.328, 0.0], [0.0, 0.0, 45.598]], "sites_fractional": [["Si", 0.0009, 0.4995, 0.6002], ["Si", 0.169, 0.8335, 0.5998], ["Si", 0.0004, 0.0007, 0.6005], ["Si", 0.1677, 0.3324, 0.6004], ["Si", 0.3329, 0.6675, 0.5994], ["Si", 0.332, 0.1653, 0.6011], ["Si", 0.5052, 0.5055, 0.6022], ["Si", 0.6639, 0.8351, 0.6013], ["Si", 0.4988, 0.9973, 0.5997], ["Si", 0.6564, 0.3262, 0.6044], ["Si", 0.8414, 0.6675, 0.6026], ["Si", 0.8371, 0.1671, 0.6018], ["C", 0.1664, 0.6658, 0.5859], ["C", 0.3343, 0.0009, 0.5869], ["C", 0.1676, 0.1661, 0.5867], ["C", 0.3354, 0.5002, 0.5882], ["C", 0.4997, 0.8327, 0.5853], ["C", 0.4987, 0.3348, 0.5882], ["C", 0.673, 0.6706, 0.5889], ["C", 0.8321, 0.9992, 0.5874], ["C", 0.668, 0.167, 0.5891], ["C", 0.8281, 0.4942, 0.5889], ["C", 0.0019, 0.835, 0.5872], ["C", 0.0011, 0.3339, 0.587], ["Si", 0.1667, 0.6665, 0.5453], ["Si", 0.3331, 0.9999, 0.5457], ["Si", 0.1671, 0.1664, 0.5457], ["Si", 0.3336, 0.4996, 0.5461], ["Si", 0.5001, 0.8333, 0.5451], ["Si", 0.5, 0.334, 0.5465], ["Si", 0.6685, 0.6677, 0.5466], ["Si", 0.8326, 0.9995, 0.546], ["Si", 0.6675, 0.1673, 0.5466], ["Si", 0.8311, 0.4981, 0.5467], ["Si", 0.9999, 0.8337, 0.5459], ["Si", 0.9999, 0.3334, 0.5458], ["C", 0.1667, 0.5, 0.5321], ["C", 0.3333, 0.8333, 0.5321], ["C", 0.1667, 1.0, 0.5321], ["C", 0.3333, 0.3333, 0.5321], ["C", 0.5, 0.6667, 0.5321], ["C", 0.5, 0.1667, 0.5321], ["C", 0.6667, 0.5, 0.5321], ["C", 0.8333, 0.8333, 0.5321], ["C", 0.6667, 1.0, 0.5321], ["C", 0.8333, 0.3333, 0.5321], ["C", 0.0, 0.6667, 0.5321], ["C", 0.0, 0.1667, 0.5321], ["Si", 0.1667, 0.5, 0.4906], ["Si", 0.3333, 0.8333, 0.4906], ["Si", 0.1667, 1.0, 0.4906], ["Si", 0.3333, 0.3333, 0.4906], ["Si", 0.5, 0.6667, 0.4906], ["Si", 0.5, 0.1667, 0.4906], ["Si", 0.6667, 0.5, 0.4906], ["Si", 0.8333, 0.8333, 0.4906], ["Si", 0.6667, 1.0, 0.4906], ["Si", 0.8333, 0.3333, 0.4906], ["Si", 0.0, 0.6667, 0.4906], ["Si", 0.0, 0.1667, 0.4906], ["C", 0.1667, 0.6667, 0.4767], ["C", 0.3333, 0.0, 0.4767], ["C", 0.1667, 0.1667, 0.4767], ["C", 0.3333, 0.5, 0.4767], ["C", 0.5, 0.8333, 0.4767], ["C", 0.5, 0.3333, 0.4767], ["C", 0.6667, 0.6667, 0.4767], ["C", 0.8333, 0.0, 0.4767], ["C", 0.6667, 0.1667, 0.4767], ["C", 0.8333, 0.5, 0.4767], ["C", 0.0, 0.8333, 0.4767], ["C", 0.0, 0.3333, 0.4767], ["Si", 0.1667, 0.6667, 0.4353], ["Si", 0.3333, 0.0, 0.4353], ["Si", 0.1667, 0.1667, 0.4353], ["Si", 0.3333, 0.5, 0.4353], ["Si", 0.5, 0.8333, 0.4353], ["Si", 0.5, 0.3333, 0.4353], ["Si", 0.6667, 0.6667, 0.4353], ["Si", 0.8333, 0.0, 0.4353], ["Si", 0.6667, 0.1667, 0.4353], ["Si", 0.8333, 0.5, 0.4353], ["Si", 0.0, 0.8333, 0.4353], ["Si", 0.0, 0.3333, 0.4353], ["C", 1.0, 0.5, 0.4217], ["C", 0.1667, 0.8333, 0.4217], ["C", 0.0, 0.0, 0.4217], ["C", 0.1667, 0.3333, 0.4217], ["C", 0.3333, 0.6667, 0.4217], ["C", 0.3333, 0.1667, 0.4217], ["C", 0.5, 0.5, 0.4217], ["C", 0.6667, 0.8333, 0.4217], ["C", 0.5, 1.0, 0.4217], ["C", 0.6667, 0.3333, 0.4217], ["C", 0.8333, 0.6667, 0.4217], ["C", 0.8333, 0.1667, 0.4217], ["Si", 1.0, 0.5, 0.3801], ["Si", 0.1667, 0.8333, 0.3801], ["Si", 0.0, 0.0, 0.3801], ["Si", 0.1667, 0.3333, 0.3801], ["Si", 0.3333, 0.6667, 0.3801], ["Si", 0.3333, 0.1667, 0.3801], ["Si", 0.5, 0.5, 0.3801], ["Si", 0.6667, 0.8333, 0.3801], ["Si", 0.5, 1.0, 0.3801], ["Si", 0.6667, 0.3333, 0.3801], ["Si", 0.8333, 0.6667, 0.3801], ["Si", 0.8333, 0.1667, 0.3801], ["C", 0.1667, 0.6667, 0.3663], ["C", 0.3333, 0.0, 0.3663], ["C", 0.1667, 0.1667, 0.3663], ["C", 0.3333, 0.5, 0.3663], ["C", 0.5, 0.8333, 0.3663], ["C", 0.5, 0.3333, 0.3663], ["C", 0.6667, 0.6667, 0.3663], ["C", 0.8333, 0.0, 0.3663], ["C", 0.6667, 0.1667, 0.3663], ["C", 0.8333, 0.5, 0.3663], ["C", 0.0, 0.8333, 0.3663], ["C", 0.0, 0.3333, 0.3663], ["H", 0.1667, 0.6667, 0.3428], ["H", 0.3333, 0.0, 0.3428], ["H", 0.1667, 0.1667, 0.3428], ["H", 0.3333, 0.5, 0.3428], ["H", 0.5, 0.8333, 0.3428], ["H", 0.5, 0.3333, 0.3428], ["H", 0.6667, 0.6667, 0.3428], ["H", 0.8333, 0.0, 0.3428], ["H", 0.6667, 0.1667, 0.3428], ["H", 0.8333, 0.5, 0.3428], ["H", 0.0, 0.8333, 0.3428], ["H", 0.0, 0.3333, 0.3428], ["Si", 0.0041, 0.4966, 0.9976], ["Si", 0.1686, 0.8325, 0.0012], ["Si", 0.9975, 0.998, 0.0011], ["Si", 0.1663, 0.3356, 0.9995], ["Si", 0.3325, 0.6728, 0.9998], ["Si", 0.3319, 0.1668, 0.0009], ["Si", 0.4973, 0.5041, 0.9977], ["Si", 0.6676, 0.8332, 0.0012], ["Si", 0.4981, 0.0004, 0.0013], ["Si", 0.6551, 0.3229, 0.999], ["Si", 0.8292, 0.6616, 0.9977], ["Si", 0.8329, 0.1645, 0.0024], ["C", 0.1639, 0.6646, 0.0138], ["C", 0.3325, 0.0007, 0.0152], ["C", 0.1645, 0.1666, 0.0128], ["C", 0.3311, 0.5031, 0.0129], ["C", 0.501, 0.8344, 0.0138], ["C", 0.4968, 0.3359, 0.0134], ["C", 0.6674, 0.6662, 0.0131], ["C", 0.8335, 0.9982, 0.0154], ["C", 0.6661, 0.1647, 0.0143], ["C", 0.8314, 0.4944, 0.0101], ["C", 0.9979, 0.8303, 0.0124], ["C", 0.9995, 0.3325, 0.0139], ["Si", 0.1659, 0.6655, 0.0551], ["Si", 0.3334, 0.0003, 0.0558], ["Si", 0.1663, 0.1669, 0.0551], ["Si", 0.3329, 0.5008, 0.0546], ["Si", 0.5001, 0.8333, 0.0554], ["Si", 0.4995, 0.3343, 0.0548], ["Si", 0.6668, 0.6662, 0.0547], ["Si", 0.8334, 0.9993, 0.0561], ["Si", 0.6663, 0.1663, 0.0555], ["Si", 0.8329, 0.4986, 0.0539], ["Si", 0.9991, 0.8324, 0.0548], ["Si", 0.0003, 0.334, 0.0552], ["C", 0.1667, 0.5, 0.0689], ["C", 0.3333, 0.8333, 0.0689], ["C", 0.1667, 1.0, 0.0689], ["C", 0.3333, 0.3333, 0.0689], ["C", 0.5, 0.6667, 0.0689], ["C", 0.5, 0.1667, 0.0689], ["C", 0.6667, 0.5, 0.0689], ["C", 0.8333, 0.8333, 0.0689], ["C", 0.6667, 1.0, 0.0689], ["C", 0.8333, 0.3333, 0.0689], ["C", 0.0, 0.6667, 0.0689], ["C", 0.0, 0.1667, 0.0689], ["Si", 0.1667, 0.5, 0.1104], ["Si", 0.3333, 0.8333, 0.1104], ["Si", 0.1667, 1.0, 0.1104], ["Si", 0.3333, 0.3333, 0.1104], ["Si", 0.5, 0.6667, 0.1104], ["Si", 0.5, 0.1667, 0.1104], ["Si", 0.6667, 0.5, 0.1104], ["Si", 0.8333, 0.8333, 0.1104], ["Si", 0.6667, 1.0, 0.1104], ["Si", 0.8333, 0.3333, 0.1104], ["Si", 0.0, 0.6667, 0.1104], ["Si", 0.0, 0.1667, 0.1104], ["C", 0.1667, 0.6667, 0.1243], ["C", 0.3333, 0.0, 0.1243], ["C", 0.1667, 0.1667, 0.1243], ["C", 0.3333, 0.5, 0.1243], ["C", 0.5, 0.8333, 0.1243], ["C", 0.5, 0.3333, 0.1243], ["C", 0.6667, 0.6667, 0.1243], ["C", 0.8333, 0.0, 0.1243], ["C", 0.6667, 0.1667, 0.1243], ["C", 0.8333, 0.5, 0.1243], ["C", 0.0, 0.8333, 0.1243], ["C", 0.0, 0.3333, 0.1243], ["Si", 0.1667, 0.6667, 0.1657], ["Si", 0.3333, 0.0, 0.1657], ["Si", 0.1667, 0.1667, 0.1657], ["Si", 0.3333, 0.5, 0.1657], ["Si", 0.5, 0.8333, 0.1657], ["Si", 0.5, 0.3333, 0.1657], ["Si", 0.6667, 0.6667, 0.1657], ["Si", 0.8333, 0.0, 0.1657], ["Si", 0.6667, 0.1667, 0.1657], ["Si", 0.8333, 0.5, 0.1657], ["Si", 0.0, 0.8333, 0.1657], ["Si", 0.0, 0.3333, 0.1657], ["C", 1.0, 0.5, 0.1793], ["C", 0.1667, 0.8333, 0.1793], ["C", 0.0, 0.0, 0.1793], ["C", 0.1667, 0.3333, 0.1793], ["C", 0.3333, 0.6667, 0.1793], ["C", 0.3333, 0.1667, 0.1793], ["C", 0.5, 0.5, 0.1793], ["C", 0.6667, 0.8333, 0.1793], ["C", 0.5, 1.0, 0.1793], ["C", 0.6667, 0.3333, 0.1793], ["C", 0.8333, 0.6667, 0.1793], ["C", 0.8333, 0.1667, 0.1793], ["Si", 1.0, 0.5, 0.2209], ["Si", 0.1667, 0.8333, 0.2209], ["Si", 0.0, 0.0, 0.2209], ["Si", 0.1667, 0.3333, 0.2209], ["Si", 0.3333, 0.6667, 0.2209], ["Si", 0.3333, 0.1667, 0.2209], ["Si", 0.5, 0.5, 0.2209], ["Si", 0.6667, 0.8333, 0.2209], ["Si", 0.5, 1.0, 0.2209], ["Si", 0.6667, 0.3333, 0.2209], ["Si", 0.8333, 0.6667, 0.2209], ["Si", 0.8333, 0.1667, 0.2209], ["C", 0.1667, 0.6667, 0.2347], ["C", 0.3333, 0.0, 0.2347], ["C", 0.1667, 0.1667, 0.2347], ["C", 0.3333, 0.5, 0.2347], ["C", 0.5, 0.8333, 0.2347], ["C", 0.5, 0.3333, 0.2347], ["C", 0.6667, 0.6667, 0.2347], ["C", 0.8333, 0.0, 0.2347], ["C", 0.6667, 0.1667, 0.2347], ["C", 0.8333, 0.5, 0.2347], ["C", 0.0, 0.8333, 0.2347], ["C", 0.0, 0.3333, 0.2347], ["H", 0.1667, 0.6667, 0.2582], ["H", 0.3333, 0.0, 0.2582], ["H", 0.1667, 0.1667, 0.2582], ["H", 0.3333, 0.5, 0.2582], ["H", 0.5, 0.8333, 0.2582], ["H", 0.5, 0.3333, 0.2582], ["H", 0.6667, 0.6667, 0.2582], ["H", 0.8333, 0.0, 0.2582], ["H", 0.6667, 0.1667, 0.2582], ["H", 0.8333, 0.5, 0.2582], ["H", 0.0, 0.8333, 0.2582], ["H", 0.0, 0.3333, 0.2582], ["O", 0.8356, 0.0277, 0.9177], ["O", 0.0678, 0.6675, 0.6837], ["O", 0.8785, 0.0936, 0.7883], ["Si", 0.7184, 0.0153, 0.8035], ["Mg", 0.3319, 0.2545, 0.7745], ["Si", 0.4624, 0.8452, 0.8841], ["O", 0.3644, 0.1678, 0.7419], ["O", 0.6991, 0.1667, 0.745], ["Si", 0.2771, 0.5061, 0.7472], ["O", 0.013, 0.5209, 0.6359], ["O", 0.471, 0.581, 0.8918], ["O", 0.7115, 0.6867, 0.857], ["Si", 0.9666, 0.0342, 0.7688], ["Si", 0.7773, 0.2481, 0.8483], ["O", 0.1114, 0.1092, 0.8459], ["O", 0.338, 0.7051, 0.9639], ["O", 0.4477, 0.3505, 0.6789], ["Si", 0.2917, 0.5188, 0.8802], ["O", 0.9055, 0.3922, 0.8342], ["O", 0.3249, 0.1521, 0.9645], ["O", 0.7644, 0.4855, 0.9128], ["O", 0.174, 0.9021, 0.879], ["O", 0.5262, 0.5309, 0.6375], ["O", 0.689, 0.8567, 0.9648], ["Si", 0.5458, 0.5212, 0.6725], ["O", 0.204, 0.3951, 0.7198], ["O", 0.7219, 0.2082, 0.9167], ["Mg", 0.1423, 0.9652, 0.9398], ["Si", 0.314, 0.0052, 0.8587], ["Si", 0.8272, 0.3283, 0.7377], ["O", 0.6144, 0.2977, 0.6403], ["O", 0.0027, 0.0221, 0.6363], ["O", 0.9043, 0.4134, 0.7674], ["Si", 0.0952, 0.7424, 0.8934], ["O", 0.1633, 0.3405, 0.9634], ["O", 0.8388, 0.1437, 0.9668], ["Si", 0.6671, 0.315, 0.9028], ["Si", 0.4638, 0.2257, 0.6613], ["Si", 0.4984, 0.752, 0.709], ["O", 0.7114, 0.8862, 0.8234], ["O", 0.6086, 0.2746, 0.9652], ["O", 0.9794, 0.9929, 0.9631], ["Si", 0.2741, 0.25, 0.8513], ["O", 0.6318, 0.8908, 0.726], ["Mg", 0.449, 0.6339, 0.9363], ["O", 0.9963, 0.3085, 0.9167], ["O", 0.6905, 0.5902, 0.7448], ["O", 0.6947, 0.1297, 0.823], ["O", 0.8273, 0.6582, 0.9616], ["O", 0.7128, 0.7112, 0.915], ["O", 0.7072, 0.6572, 0.7998], ["O", 0.029, 0.1696, 0.6845], ["O", 0.3488, 0.6869, 0.635], ["Si", 0.362, 0.0527, 0.7197], ["O", 0.9331, 0.3036, 0.7164], ["O", 0.1694, 0.5146, 0.7723], ["O", 0.59, 0.9466, 0.7797], ["Si", 0.0493, 0.2509, 0.7152], ["O", 0.2396, 0.9692, 0.8257], ["O", 0.513, 0.6289, 0.6913], ["O", 0.6188, 0.8552, 0.8788], ["O", 0.635, 0.8394, 0.6371], ["Si", 0.0995, 0.9927, 0.8214], ["Si", 0.1081, 0.4192, 0.94], ["O", 0.706, 0.5664, 0.684], ["Si", 0.8471, 0.1773, 0.9051], ["Si", 0.6326, 0.7117, 0.8843], ["Si", 0.0855, 0.7505, 0.7149], ["Si", 0.59, 0.9943, 0.7457], ["O", 0.8662, 0.1699, 0.6375], ["O", 0.3374, 0.9965, 0.9267], ["O", 0.7737, 0.422, 0.7192], ["O", 0.1118, 0.0635, 0.7884], ["O", 0.4584, 0.8304, 0.6832], ["O", 0.4587, 0.842, 0.92], ["Si", 0.3237, 0.8395, 0.9416], ["Si", 0.0407, 0.5812, 0.7732], ["O", 0.0291, 0.1344, 0.7405], ["O", 0.3342, 0.1576, 0.6369], ["O", 0.9443, 0.8511, 0.8261], ["O", 0.1514, 0.312, 0.6361], ["O", 0.3276, 0.3268, 0.8199], ["O", 0.9726, 0.7581, 0.9133], ["Si", 0.8061, 0.6904, 0.7701], ["O", 0.6801, 0.298, 0.8677], ["O", 0.176, 0.4823, 0.8474], ["O", 0.4775, 0.0006, 0.965], ["O", 0.1906, 0.7263, 0.9184], ["O", 0.8685, 0.864, 0.7637], ["O", 0.5081, 0.2504, 0.9163], ["O", 0.3524, 0.443, 0.7687], ["O", 0.4958, 0.525, 0.9633], ["Si", 0.7688, 0.7722, 0.826], ["O", 0.8813, 0.6713, 0.6379], ["O", 0.1604, 0.8152, 0.6354], ["O", 0.9337, 0.6587, 0.7771], ["O", 0.1976, 0.9206, 0.7124], ["O", 0.0324, 0.4887, 0.9616], ["Si", 0.0274, 0.669, 0.65], ["O", 0.0974, 0.624, 0.8093], ["Si", 0.8112, 0.6428, 0.9263], ["Si", 0.8313, 0.0009, 0.9523], ["Si", 0.4847, 0.8332, 0.6488], ["O", 0.2421, 0.5125, 0.9168], ["O", 0.4416, 0.9678, 0.8667], ["Si", 0.7702, 0.571, 0.7159], ["O", 0.183, 0.8367, 0.9656], ["O", 0.49, 0.9776, 0.6354], ["O", 0.0376, 0.618, 0.8687], ["O", 0.3372, 0.6916, 0.8718], ["O", 0.4355, 0.9656, 0.7351], ["O", 0.9223, 0.7229, 0.7182], ["O", 0.4435, 0.1151, 0.6876], ["Mg", 0.2599, 0.4586, 0.8057], ["Si", 0.0109, 0.1684, 0.6498], ["O", 0.8445, 0.1751, 0.8701], ["Si", 0.0581, 0.5377, 0.8397], ["Si", 0.4617, 0.1468, 0.9459], ["O", 0.2665, 0.3526, 0.8763], ["O", 0.367, 0.1748, 0.8634], ["O", 0.1165, 0.6711, 0.7419], ["O", 0.3802, 0.6658, 0.7341]]}, "definitions": "The barrier for holes is the channel's valence edge less the insulator's, and that for electrons is the insulator's conduction edge less the channel's. By our own rule, the glass's valence edge passes over one filled level for every 20 anions, which in oxides usually puts it 0.2 to 0.7 eV under the highest, and with nitrogen can put it further. Its conduction edge passes over up to as many empty levels that are spread over fewer than ten atoms.", "run_times": ["r²SCAN and HSE06 on the channel's crystal (8 atoms): 8 s on 16 vCPUs (Intel Xeon).", "melt, quench and vibrations of the glass with PET-MAD, 6 runs (116 atoms): 1,085 to 1,237 s each on 4 vCPUs (Intel Xeon).", "r²SCAN relaxation of the glass in the DFT code, 6 runs (116 atoms): 180 to 485 s each on 16 vCPUs (AMD EPYC, Intel Xeon).", "levels of the glass in the DFT code, once with HSE06 and twice with dielectric-dependent PBE0, 6 runs (116 atoms): 208 to 313 s each on 16 vCPUs (AMD EPYC).", "melt and quench of the insulator on the channel with PET-MAD, 10 runs (290 atoms): 781 to 7,022 s each on 16 vCPUs (AMD EPYC, Intel Xeon).", "r²SCAN relaxation of the stack in the DFT code, 10 runs (386 atoms): 155 to 644 s each on 16 vCPUs (AMD EPYC, Intel Xeon)."]}